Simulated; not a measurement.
{"formula": "Na4Pm3TbS8", "space_group": "R-3m", "property": "relaxed structure and formation energy", "method": {"name": "r²SCAN", "program": "our DFT code", "known_error": "On compounds of trivalent lanthanides with 4f in the core in our tests, it missed measured volumes by 1.5% and five formation enthalpies by 0.1 eV per atom on average. Its competing phases and elements may have used any of our builds. Put on one zero, their energies agreed within 0.13 meV per atom in nine of ten, but about one magnetic run in fifty ended in another state."}, "notes": ["A learned potential took the relaxation's first steps, and DFT finished it. No distortion of lower symmetry was looked for, except any that an order of spins or orbitals brings, so the crystal may be unstable against one.", "The hull is built from a list of measured and predicted phases of these elements, in the same method. Most of those were relaxed by a learned potential and then loosely by DFT, which in a few left the potential's cell as it was.", "The density takes Pm's mass number as 145.", "A label such as Na1 counts that element's sites, in the structure's order.", "The formation energy is relative to bcc Na, double hcp Pm, hcp Tb (taken without spin, though weak 5d moments would lower that metal by about 20 meV per atom in r²SCAN with 4f frozen) and orthorhombic S₈.", "Our list of phases has no other structure of this formula, so none was compared.", "Pm and Tb are calculated as trivalent, with their 4f electrons held in the core, so those moments and levels are left out. Their PAW files are pslibrary's, regenerated with an added f projector that was set by agreement with VASP.", "Holding 4f in the core leaves false steps in formation energy from one lanthanide to the next. The energy above the hull mostly cancels these steps. A frozen 4f shell overstates the lanthanides' contraction. In our r²SCAN tests against measured cells, insulators' volumes were typically 2% too large with Pr or Nd and 1 to 2% too small with Dy to Tm, against 0.5% too large with Y, La or Lu.", "Promethium has no stable isotope, so this crystal is radioactive.", "The gap in r²SCAN is usually too narrow, but the 4f levels that are left out, above all Pr's and Tb's, can really lie inside a wide gap, and make the real one narrower still."], "caution": "Some of these results are doubtful; see the notes after them.", "structure": {"cell": {"a": 8.134, "c": 19.902}, "sites": [["Na", "3a", 0, 0, 0], ["Na", "9e", 0.5, 0, 0], ["Pm", "9d", 0.5, 0, 0.5], ["Tb", "3b", 0, 0, 0.5], ["S", "6c", 0, 0, 0.245], ["S", "18h", 0.164, 0.836, 0.5774]], "relaxed_in": "r²SCAN", "before_relaxation": {"source": "a calculated one from the Alexandria database", "space_group": "R-3m", "cell": {"a": 8.155, "c": 20.066}, "sites": [["Na", "3a", 0, 0, 0], ["Na", "9e", 0.5, 0, 0], ["Pm", "9d", 0.5, 0, 0.5], ["Tb", "3b", 0, 0, 0.5], ["S", "6c", 0, 0, 0.2442], ["S", "18h", 0.1642, 0.8358, 0.5767]]}}, "values": {"formation_energy_eV_per_atom": -2.106, "energy_above_hull_meV_per_atom": 2, "band_gap_eV": 2.55, "density_g_per_cm3": 4.12, "volume_Å3_per_atom": 23.76, "magnetic_order_without_4f_moments": "none", "dimensions_of_bonding": 3, "is_polar": false, "nearest_neighbours_Å": {"Tb–S": 2.78, "Pm–S": 2.82, "Na–S": 2.93}, "neighbours": {"Na1": "6 S at 2.97 Å [NaS₆ octahedron]", "Na2": "6 S at 2.93 Å [NaS₆ octahedron, angles 86 to 94°]", "Pm": "6 S at 2.82 Å [PmS₆ octahedron, angles 86 to 94°]", "Tb": "6 S at 2.78 Å [TbS₆ octahedron]", "S1": "3 Pm at 2.82 Å and 3 Na at 2.93 Å", "S2": "1 Tb at 2.78 Å, 2 Pm at 2.82 Å and 3 Na (2 at 2.93 and 1 at 2.97 Å)"}, "lowest_mixture_of_other_formulas": [{"formula": "NaPmS2", "space_group": "R-3m", "share_of_atoms": 0.75, "formation_energy_eV_per_atom": -2.096, "structure_is_by_analogy": true}, {"formula": "NaTbS2", "space_group": "R-3m", "share_of_atoms": 0.25, "formation_energy_eV_per_atom": -2.143, "structure_is_from": "the Materials Project"}], "energy_above_that_mixture_meV_per_atom": 2}, "notes_on_the_results": {"notes": ["Through its 6 S, Na1 shares edges with 6 Na and 6 Pm, and corners with 6 Tb. Through its 6 S, Na2 shares edges with 6 Na, 4 Pm and 2 Tb, and corners with 6 Pm. Through its 6 S, Pm shares edges with 6 Na, 4 Pm and 2 Tb, and corners with 6 Na. Through its 6 S, Tb shares edges with 6 Na and 6 Pm, and corners with 6 Na.", "No moments survive from a start with parallel spins.", "Whether the band gap is direct is left open, since the calculated cell is nearly 4 copies of a smaller one, whose bands it folds together."]}, "run_times": {"relaxation_and_ground_state": ["The learned potential PET-OMat, first guess at the structure, which DFT may not use (16 atoms): 9 s on 4 vCPUs (AMD EPYC).", "Our DFT code, r²SCAN single point, 2 runs (16 atoms): 12 s (3×3×3 k-mesh, spin-polarised) and 20 s (5×5×5 k-mesh) on 4 vCPUs (Intel Xeon).", "Our DFT code, r²SCAN relaxation (16 atoms, 3×3×3 k-mesh, 5 steps): 12 s on 4 vCPUs (Intel Xeon).", "Our DFT code, r²SCAN single point with band energies (16 atoms, 3×3×3 k-mesh, bands at 35 k-points): 10 s on 16 vCPUs (Intel Xeon).", "Our DFT code, r²SCAN single point with band energies (16 atoms, 3×3×3 k-mesh, bands at 3 k-points): 10 s on 4 vCPUs (Intel Xeon).", "Together these used 6.9 vCPU-minutes."]}}